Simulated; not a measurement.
{"formula": "Bi6MgO8(SO4)2", "space_group": "C2", "property": "point defect", "of": {"defect": "F on O's site", "site": ["O", "2b", 0, 0.2774, 0.5]}, "method": {"name": "HSE06 supercell at one k-point, with the atoms held where r²SCAN left them after a search in PBEsol, and corrected for its size", "program": "VASP 6.6.1, with our DFT code for the band gap and the permittivities, and pydefect 0.10.1 for the correction"}, "notes": ["A charge more negative than −1 would be unusual for this defect, and isn't counted. Its last electrons may be trapped on the host's atoms beside it.", "In such a compound of Bi, HSE06's gap may be too wide as well as too narrow, and the levels' depths err with it.", "The remaining notes are on the crystal's structure and ground state.", "With spin–orbit coupling a gap in r²SCAN is usually too narrow, so it needn't be nearer the real one than the gap without."], "caution": "Some of these results are doubtful; see the notes after them.", "structure": {"cell": {"a": 15.557, "b": 5.543, "c": 11.347, "beta": 131.85}, "sites": [["Bi", "4c", 0.0221, 0, 0.6947], ["Bi", "4c", 0.1535, 0.5054, 0.6457], ["Bi", "4c", 0.1608, 0.5787, 0.9906], ["Mg", "2a", 0, 0.9898, 0], ["S", "4c", 0.142, 0.4674, 0.2733], ["O", "2b", 0, 0.2774, 0.5], ["O", "2b", 0, 0.7558, 0.5], ["O", "4c", 0.0696, 0.4965, 0.3145], ["O", "4c", 0.093, 0.9313, 0.9436], ["O", "4c", 0.1061, 0.2437, 0.1776], ["O", "4c", 0.1192, 0.6775, 0.1723], ["O", "4c", 0.1622, 0.7286, 0.8111], ["O", "4c", 0.1729, 0.2339, 0.8141], ["O", "4c", 0.2348, 0.9551, 0.5871]], "relaxed_in": "r²SCAN", "starting_structure": "a guess, made by putting other elements into another crystal's structure, and relaxing or resizing it with learned potentials"}, "values": {"host_band_gap_eV": 4.3, "stable_charges": null, "transition_levels": [{"charges": "+1/-1", "above_valence_band_eV": null, "below_conduction_band_eV": null}]}, "ground_state": {"method": "r²SCAN", "program": "our DFT code", "energy_above_hull_meV_per_atom": 0, "magnetic_order": "none"}, "notes_on_the_results": {"notes": ["Charges from +1 to −3 were calculated, in a supercell of 75 atoms whose images lie 11.3 Å apart. There, at one mean-value k-point, away from Γ, VASP relaxed 23 defect structures with PBEsol, and then, with r²SCAN, the best at each charge that the defect held. A relaxation stops, often at its first step in the second functional, once it is predicted to gain under 4 meV more in the first or 8 meV in the second, and that gain is counted. One that runs out of steps may have up to 50 meV left. The size correction (after Kumagai and Oba) uses a static permittivity of 13 to 28 by axis. Of three sites it is on the one that is lowest at a charge of +1, by 1.52 and 1.58 eV in PBEsol. Its other charges were started only there, and on another site its levels may differ. Of the nine sites that O has, only three were calculated.", "VASP then ran HSE06 on six of the defect's structures and on the perfect cell, with the atoms held. Those are the states that were stable in r²SCAN or might become so, and the hybrid hasn't tested any other charge. The valence-band top is the perfect cell's highest level, moved by r²SCAN's step from its k-point to the true top, and the gap of 4.3 eV is HSE06's by our DFT code. These values leave out spin–orbit coupling, which narrows the ground state's gap by 0.33 eV.", "As the Fermi level rises through the gap, the defect's charge seems to go from +1 to −1, then −3. (+1/−1) isn't settled: at a charge of 0, the study in r²SCAN, with self-interaction taken out, traps its electron, and the hybrid binds it less than that study does, and by under 0.6 eV if at all, on a structure from that study. Whatever that state's energy, the charges +1 and −1 cross 3.68 eV above the valence-band top and 0.62 eV below the conduction-band bottom, so the donor level is at least that deep. The charge of −1 may not be stable at all, since the state at a charge of 0 may lie lower. (−1/−3) isn't settled, and came out 4.30 eV above the valence-band top and 0.00 eV below the conduction-band bottom. It takes more than one electron at once, but there the charge −2 lies 0.07 eV higher, so near that a negative U isn't shown.", "Counting from the valence-band top, the study from r²SCAN's energies, in the same gap, has (+1/0) at 3.66 eV; (0/−1) at 3.67 eV. That study's energy at a charge of 0 isn't plain r²SCAN's, whose self-interaction tends to spread a carrier. The trapped electron's energy is taken from its orbital, as calculated in the same structure without that carrier.", "At a charge of +1, it has 4 Bi at 2.36 to 2.58 Å and 4 O at 2.57 to 2.85 Å, where O had 4 Bi at 2.18 to 2.52 Å and 4 O at 2.65 to 2.89 Å. At a charge of −1, it has 3 Bi at 2.38 to 2.67 Å and 5 O at 2.46 to 2.87 Å, where O had 4 Bi at 2.18 to 2.52 Å and 2 O at 2.65 to 2.68 Å (of which 1 Bi is now 3.97 Å away and 1 O is now 4.46 Å away), and lies 2.0 Å off the site, and one O atom has moved 0.8 Å away from the defect's site. At a charge of −3, it has 3 Bi at 2.31 to 2.80 Å and 5 O at 2.45 to 2.78 Å, where O had 4 Bi at 2.18 to 2.52 Å and 2 O at 2.65 to 2.68 Å (of which 1 Bi is now 4.11 Å away and 1 O is now 4.61 Å away), and lies 2.1 Å off the site.", "With self-interaction taken out, the study in r²SCAN traps an electron 0.65 eV from the conduction-band bottom, at a charge of 0. Methods can differ by half an eV or more on such a carrier, even on one structure.", "At a charge of −3 at least one starting structure didn't settle, or rearranged the whole cell, and is left out. That near the conduction-band bottom, and at so high a charge, (−1/−3) may not lie in the gap at all, given the error of the correction for the cell's size.", "These further numbers aren't settled. A state at a charge of 0 isn't counted, since a carrier is bound less than in r²SCAN with its self-interaction taken out. If it is counted, then by HSE06's own states, at +1, 0, −1, −2 and −3, the metastable (+1/0) lies 0.22 eV below the conduction-band bottom.", "At a charge of −1 and −3 it has moved so far that it is really an interstitial beside a vacancy. Only the nearest neighbours are listed, so longer bonds may be left out.", "The remaining notes are on the crystal's structure and ground state.", "Without spin–orbit coupling, a wide gap in r²SCAN of an oxide of Bi is typically within about 10% of the measured edge of absorption."], "on_the_method": {"known_error": "Twenty donors' levels were 0.13 eV from measured ones on average, but the eight deeper than 0.1 eV were 0.3 off and the worst 1.2."}}, "run_times": {"this_property": ["Our DFT code, r²SCAN single point (25 atoms, 24 k-points): 19 s on 4 vCPUs (Intel Xeon).", "Our DFT code, HSE06 single point with band energies (25 atoms, 24 k-points, bands at 1 k-point): 2.5 min on 16 vCPUs (Intel Xeon).", "Our DFT code, r²SCAN single point with band energies (25 atoms, 72 k-points, bands at 4 k-points): 15 s on 16 vCPUs (Intel Xeon).", "Our DFT code, r²SCAN DFPT Γ-point phonons, permittivity and Born charges with their ground state (25 atoms, 24 k-points, further k-points of its own for the field's response): 2.3 min on 16 vCPUs (Intel Xeon).", "pydefect, finite-size charge corrections, 36 runs: 2 to 3 s each on 4 vCPUs, summing to 96 s.", "Its runs, timed or not, include those on the perfect crystal, and the semilocal search for the defect's structures."]}}